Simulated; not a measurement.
{"formula": "BaIr4S8", "space_group": "C2/m", "property": "phonon spectrum", "method": {"name": "harmonic phonons by finite displacements in r²SCAN", "program": "Our DFT code for the forces and phonopy 4.13 for the interpolation, with our own scripts for the force constants and sums", "known_error": "In our tests of r²SCAN, 11 of 136 crystals with a measured structure had an imaginary mode, and in 7 crystals whose lowest mode was at 20i to 73i cm⁻¹, VASP's lay within 9 cm⁻¹ of it."}, "notes": ["The force constants are from frozen waves at 6 distinct wavevectors, on a superlattice that is at least 7 Å across.", "The LO–TO splitting is from Born charges and ε∞ found by perturbation theory in our DFT code with r²SCAN.", "The zone's boundary is listed only where a wave doubles the cell.", "The dispersion's lines are in the reciprocal axes of the conventional cell, and run from Γ up to the wave that doubles the primitive cell. A point with * is interpolated, which is least sure for the lowest branches, and can make a real mode imaginary. At ζ = 0 the longitudinal modes have their shift for that direction. On a superlattice under 10 Å across, a low mode with * can be off by half or more, as one was in our test of HfVGe.", "A negative frequency is an imaginary one.", "Wavevectors q are in the reciprocal axes of the conventional cell.", "The values leave out spin–orbit coupling.", "The remaining notes are on the crystal's structure and ground state.", "The gap in r²SCAN is typically 20 to 30% too narrow, by our tests."], "caution": "Some of these results are doubtful; see the notes after them.", "structure": {"cell": {"a": 15.326, "b": 3.638, "c": 11.002, "beta": 128.4}, "sites": [["Ba", "2a", 0, 0, 0], ["Ir", "4i", 0.1324, 0, 0.4658], ["Ir", "4i", 0.3357, 0, 0.1819], ["S", "4i", 0.0477, 0, 0.761], ["S", "4i", 0.2954, 0, 0.9309], ["S", "4i", 0.3341, 0, 0.6493], ["S", "4i", 0.3949, 0, 0.4291]], "relaxed_in": "r²SCAN", "starting_structure": "a calculated one from the Alexandria database"}, "values": {"has_imaginary_modes": true, "most_imaginary_frequency_cm-1": -27, "most_imaginary_at": "q = (1/2, 1/2, 1/2)", "highest_frequency_cm-1": 473, "optical_frequencies_at_gamma_cm-1": [47, 48, 90, 94, 100, 117, 121, 125, 131, 138, 158, 170, 245, 263, 270, 281, 286, 298, 302, 311, 311, 323, 326, 327, 329, 343, 344, 351, 352, 363, 363, 373, 424, 442, 448, 467], "frequencies_at_zone_boundary_cm-1": {"q = (1/2, 1/2, 1/2)": [-27, 72, 114, 116, 119, 131, 134, 144, 149, 155, 162, 182, 183, 191, 195, 250, 258, 264, 276, 284, 292, 297, 297, 308, 311, 322, 324, 327, 330, 342, 346, 366, 383, 383, 400, 427, 428, 433, 437], "q = (1/2, 1/2, 0)": [-26, 74, 115, 117, 119, 132, 132, 144, 148, 154, 161, 182, 186, 191, 194, 251, 254, 265, 280, 281, 287, 301, 302, 310, 312, 318, 326, 328, 329, 342, 345, 367, 384, 384, 399, 427, 428, 433, 436], "q = (1, 0, 1/2)": [40, 45, 49, 54, 73, 81, 85, 92, 99, 118, 123, 131, 140, 165, 171, 242, 268, 273, 282, 282, 294, 301, 314, 320, 323, 325, 329, 339, 341, 342, 350, 352, 361, 363, 373, 425, 441, 449, 471], "q = (1, 0, 0)": [40, 45, 46, 67, 70, 83, 88, 88, 103, 115, 124, 128, 136, 153, 176, 237, 273, 280, 281, 286, 289, 302, 313, 315, 322, 325, 325, 336, 344, 348, 349, 352, 360, 366, 376, 428, 440, 446, 473], "q = (0, 0, 1/2)": [42, 48, 48, 52, 69, 70, 82, 96, 115, 119, 130, 130, 138, 158, 164, 252, 257, 271, 280, 286, 299, 310, 312, 314, 323, 323, 327, 327, 344, 346, 347, 350, 358, 368, 376, 427, 442, 447, 470]}, "dispersion_cm-1": {"(ζ, 0, 0)": {"ζ = 0": [0, 0, 0, 48, 56, 91, 94, 100, 117, 124, 125, 131, 139, 158, 170, 253, 266, 270, 281, 286, 298, 302, 311, 314, 323, 326, 327, 330, 343, 344, 351, 352, 363, 363, 373, 424, 444, 448, 467], "ζ = 1/2*": [34, 40, 48, 49, 63, 81, 83, 92, 113, 121, 126, 130, 134, 159, 171, 248, 270, 271, 281, 285, 295, 300, 313, 318, 321, 326, 326, 335, 344, 347, 348, 352, 359, 366, 375, 426, 443, 446, 470], "ζ = 1": [40, 45, 46, 67, 70, 83, 88, 88, 103, 115, 124, 128, 136, 153, 176, 237, 273, 280, 281, 286, 289, 302, 313, 315, 322, 325, 325, 336, 344, 348, 349, 352, 360, 366, 376, 428, 440, 446, 473]}, "(0, ζ, 0)": {"ζ = 0": [0, 0, 0, 47, 54, 90, 94, 100, 117, 121, 125, 131, 138, 158, 170, 245, 263, 273, 281, 286, 298, 302, 311, 316, 323, 326, 327, 329, 343, 344, 352, 354, 363, 363, 373, 424, 442, 448, 467], "ζ = 1/2*": [-26, 74, 115, 117, 117, 131, 134, 145, 146, 157, 160, 182, 184, 193, 194, 250, 253, 267, 281, 281, 288, 299, 300, 310, 312, 319, 321, 328, 330, 343, 345, 366, 382, 385, 399, 427, 427, 433, 437], "ζ = 1": [40, 45, 46, 67, 70, 83, 88, 88, 103, 115, 124, 128, 136, 153, 176, 237, 273, 280, 281, 286, 289, 302, 313, 315, 322, 325, 325, 336, 344, 348, 349, 352, 360, 366, 376, 428, 440, 446, 473]}, "(0, 0, ζ)": {"ζ = 0": [0, 0, 0, 48, 58, 94, 95, 100, 117, 122, 125, 131, 139, 158, 170, 250, 263, 270, 281, 286, 298, 302, 311, 312, 323, 326, 327, 329, 343, 345, 351, 352, 363, 363, 373, 424, 445, 451, 467], "ζ = 1/4*": [26, 28, 46, 48, 59, 83, 85, 98, 118, 124, 128, 132, 135, 158, 167, 251, 260, 271, 281, 286, 299, 306, 312, 313, 322, 326, 327, 328, 344, 346, 349, 351, 359, 366, 375, 426, 443, 449, 468], "ζ = 1/2": [42, 48, 48, 52, 69, 70, 82, 96, 115, 119, 130, 130, 138, 158, 164, 252, 257, 271, 280, 286, 299, 310, 312, 314, 323, 323, 327, 327, 344, 346, 347, 350, 358, 368, 376, 427, 442, 447, 470]}}, "density_of_states": {"bin_width_cm-1": 25, "percent_of_modes": [0, 2, 4, 5, 7, 9, 7, 4, 0, 1, 7, 9, 12, 12, 6, 5, 1, 8, 1], "percent_imaginary": 0.9}, "mean_frequency_cm-1": null, "zero_point_energy_meV_per_atom": null, "vibrational_entropy_J_per_K_mol_atoms": null, "isochoric_heat_capacity_J_per_K_mol_atoms": null}, "ground_state": {"method": "r²SCAN", "program": "our DFT code", "energy_above_hull_meV_per_atom": 0, "magnetic_order": "none"}, "notes_on_the_results": {"notes": ["There are imaginary modes at 2 of the 6 wavevectors that were calculated. The lowest calculated mode is 27i cm⁻¹ at q = (1/2, 1/2, 1/2). It has 99% of its kinetic energy on Ba. Ba moves furthest. So the crystal would distort at 0 K, unless zero-point motion prevents it. Heat can make such a structure stable, which harmonic phonons can't show.", "The optical frequencies at Γ are without the shift of the longitudinal modes, which takes none above the highest.", "The sums over the modes don't count as values, since they need every mode to be real. With every imaginary mode, which is 0.9% of all, taken as a real one of the same size, the sums over the zone give a mean frequency of 254 cm⁻¹, a zero-point energy of 47.3 meV per atom, and at 298 K an entropy of 25.7 and a heat capacity of 21.6 J/(K·mol of atoms). The lowest gap in the spectrum runs from 195 to 237 cm⁻¹."]}, "run_times": {"this_property": ["Our DFT code, r²SCAN single point, 29 runs (13 atoms, 96 k-points): 21 to 32 s each on 4 vCPUs, summing to 13 min.", "Our DFT code, r²SCAN single point, 84 runs (26 atoms, 48 k-points): 12 to 26 s each on 16 vCPUs (AMD EPYC), summing to 25 min.", "Our DFT code, r²SCAN DFPT permittivity and Born charges with their ground state (13 atoms, 96 k-points, further k-points of its own for the field's response): 31 s on 16 vCPUs (AMD EPYC).", "phonopy, phonon spectrum and thermal properties from given force constants (13 atoms): 5 s on 4 vCPUs (AMD EPYC).", "phonopy, phonon density of states from given force constants (13 atoms): 3 s on 4 vCPUs (AMD EPYC).", "phonopy, phonon dispersion from given force constants (13 atoms): 2 s on 4 vCPUs (AMD EPYC).", "Together these used 7.7 vCPU-hours."]}}